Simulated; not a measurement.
{"formula": "CH7CuN9", "space_group": "C2/c", "property": "vacancy", "of": {"defect": "H vacancy", "site": ["H", "8f", 0.1949, 0.1415, 0.3715], "charge": 0}, "method": {"name": "r²SCAN+rVV10 supercell, relaxed in a fixed cell", "program": "dft", "known_error": "In 25 pure metals the vacancy's energy was 0.3 eV from the measured one on average and up to 1.1 eV off, and five vacancies other than O's in compounds with a gap were 0.2 to 1.1 eV too low; no alloy or metallic compound was checked, and of magnetic compounds only two oxides, whose O vacancies were 0.3 and 0.9 eV too high."}, "notes": ["It is in an antiferromagnetic supercell of 108 atoms that repeats every 10.3 Å.", "In the compound the chemical potential of H is at most its element's, and wherever it is lower, the vacancy costs less by as much.", "Only the neutral defect was calculated, though in a crystal with a gap a charged one may cost less.", "An element's sites are numbered in the order in which the structure lists them.", "The remaining notes are on the crystal's structure and ground state.", "r²SCAN makes azides too stable beside N₂. So an azide can seem stable though the real one would release energy by giving off N₂.", "Without a U, the gap in r²SCAN+rVV10 of a compound with moments on an open d shell can be several times too narrow.", "r²SCAN+rVV10 can choose the wrong magnetic order, or give one to a crystal that really has none."], "values": {"formation_energy_with_its_atom_put_in_its_element_eV": 2.43, "the_same_with_no_atom_moved_eV": 2.64, "element_as": "H₂ molecules", "change_of_net_moment_muB": 1.0}, "structure": {"cell": {"a": 11.586, "b": 5.663, "c": 10.769, "beta": 114.98}, "sites": [["Cu", "4c", 0.25, 0.25, 0], ["C", "4e", 0, 0.7717, 0.25], ["N", "4a", 0, 0, 0], ["N", "8f", 0.0544, 0.4125, 0.3036], ["N", "8f", 0.0913, 0.3629, 0.8392], ["N", "8f", 0.1111, -0.0008, 0.0646], ["N", "8f", 0.2379, 0.4847, 0.6167], ["H", "4e", 0, 0.9619, 0.25], ["H", "8f", 0.1535, 0.3965, 0.5765], ["H", "8f", 0.1949, 0.1415, 0.3715], ["H", "8f", 0.2548, 0.463, 0.2135]], "relaxed_in": "r²SCAN+rVV10", "starting_structure": "a measured one from the Crystallography Open Database"}, "ground_state": {"method": "r²SCAN+rVV10", "program": "dft", "energy_above_hull_meV_per_atom": 209, "magnetic_order": "antiferromagnetic"}, "notes_on_the_results": {"notes": ["Of the sites that DFT relaxed, the cheapest is H3.", "Relaxing moves the nearest atom, N, by 0.01 Å outwards. The distances that shorten by 0.4 Å or more, to under 3.6 Å, are 1 Cu–H from 3.67 to 3.19 Å, 1 H–N from 3.14 to 2.25 Å, 1 N–N from 3.75 to 3.26 Å, 2 H–N from 3.46 to 2.79 Å, 2 H–N from 3.40 to 2.93 Å, 1 H–N from 3.79 to 3.25 Å and 4 more, which may include new bonds. Further out, 2 H move by 0.7 to 1.0 Å.", "The crystal's gap in r²SCAN+rVV10 is 1.15 eV, and the vacancy leaves 2.0 empty states in it, about 0.3 eV above the valence band. Further empty levels lie down to about 0.1 eV under the conduction band.", "A learned potential (PET-OMat) gave DFT its first guesses. It also pushed the atoms around this vacancy to look for other minima, and the lowest that it reached in that way led DFT to the same energy as another starting structure. From the undistorted crystal, DFT reached the same energy. Also relaxed: H2, 0.01 eV higher (its largest move is H's 1.09 Å); H1, 0.46 eV higher (its largest move is N's 0.45 Å). H4 doesn't count, since on relaxing a neighbour moves into the vacancy."]}, "run_times": {"this_property": ["The learned potential PET-OMat, relaxations of a supercell with a vacancy (107 atoms, 4 defect positions): 7.3 min on 16 vCPUs (AMD EPYC).", "r²SCAN+rVV10 relaxation in a fixed cell, 10 runs (9 k-points, spin-polarised): from 59 s (108 atoms, 7 steps) to 3.9 min (107 atoms, 15 steps) on 16 vCPUs (AMD EPYC), summing to 22 min.", "r²SCAN+rVV10 single point, 9 runs (spin-polarised): from 11 s (36 atoms, 81 k-points) to 2.0 min (107 atoms, 3×3×3 k-mesh) on 16 vCPUs (AMD EPYC), summing to 8.4 min.", "Together these used 10 vCPU-hours.", "Its runs, timed or not, include those on the perfect crystal, but not any shared ones behind its element's energy."]}}